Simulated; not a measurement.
{"formula": "Th4PdPt3", "space_group": "Pmm2", "property": "electric field gradients and quadrupole couplings", "method": {"name": "r²SCAN", "program": "our DFT code", "known_error": "These runs use's own PAW data, which differ from the ground state's."}, "notes": ["The gradients are for atoms at rest. Vzz is the tensor's principal value of largest size. A coupling is the size of eQVzz/h, for the isotope's tabulated quadrupole moment Q (Stone, IAEA, INDC(NDS)-0833, 2021). A site's number counts its element's sites in the structure's order.", "Spin–orbit coupling is left out, which can move the gradients at and beside Th and Pt. In our tests it moved some heavy elements' by next to nothing, and Bi's in Bi₂Se₃ by over half."], "caution": "Some of these results are doubtful; see the notes after them.", "values": {"sites": {"Th1": {"Vzz_1e21_V_per_m2": 8.11, "asymmetry": 0.67, "isotope": "229Th", "quadrupole_coupling_size_MHz": 610, "highest_NQR_line_MHz": 170}, "Th2": {"Vzz_1e21_V_per_m2": -5.21, "asymmetry": 0.27, "isotope": "229Th", "quadrupole_coupling_size_MHz": 392, "highest_NQR_line_MHz": 116}, "Th3": {"Vzz_1e21_V_per_m2": -7.26, "asymmetry": 0.52, "isotope": "229Th", "quadrupole_coupling_size_MHz": 546, "highest_NQR_line_MHz": 156}, "Th4": {"Vzz_1e21_V_per_m2": 8.2, "asymmetry": 0.61, "isotope": "229Th", "quadrupole_coupling_size_MHz": 617, "highest_NQR_line_MHz": 174}, "Pd": {"Vzz_1e21_V_per_m2": 8.66, "asymmetry": 0.8, "isotope": "105Pd", "quadrupole_coupling_size_MHz": 138, "highest_NQR_line_MHz": 37.8}, "Pt1": {"Vzz_1e21_V_per_m2": 21.0, "asymmetry": 0.75, "Vzz_axis": "along a"}, "Pt2": {"Vzz_1e21_V_per_m2": 20.5, "asymmetry": 0.77, "Vzz_axis": "along a"}, "Pt3": {"Vzz_1e21_V_per_m2": 20.5, "asymmetry": 0.81, "Vzz_axis": "along a"}}}, "structure": {"cell": {"a": 3.926, "b": 4.46, "c": 11.274}, "sites": [["Th", "1a", 0, 0, 0], ["Th", "1b", 0, 0.5, 0.2703], ["Th", "1c", 0.5, 0, 0.497], ["Th", "1d", 0.5, 0.5, 0.7695], ["Pd", "1a", 0, 0, 0.7259], ["Pt", "1b", 0, 0.5, 0.5395], ["Pt", "1c", 0.5, 0, 0.2298], ["Pt", "1d", 0.5, 0.5, 0.0364]], "relaxed_in": "r²SCAN", "starting_structure": "a calculated one from the Alexandria database"}, "ground_state": {"method": "r²SCAN", "program": "our DFT code", "energy_above_hull_meV_per_atom": 0, "magnetic_order": "none"}, "notes_on_the_results": {"notes": ["By Löwdin's projections in our DFT code, Pt1's d orbitals hold 8.84 electrons, and dxy + dx²−y² − (dxz + dyz)/2 − dz² is −0.03, with z along the axis of Vzz; Pt2's d orbitals hold 8.84 electrons, and dxy + dx²−y² − (dxz + dyz)/2 − dz² is −0.03, with z along the axis of Vzz; Pt3's d orbitals hold 8.84 electrons, and dxy + dx²−y² − (dxz + dyz)/2 − dz² is −0.04, with z along the axis of Vzz. These counts move charge from anions to cations, so they compare only between sites with like neighbours, and to about 0.03 electron. A positive imbalance makes Vzz more positive, but uneven p orbitals, which aren't counted, often outweigh it.", "The gradient at Pd, Pt1, Pt2 and Pt3 is what is left of large parts that cancel. In our repeats of gradients over 0.3 × 10²¹ V/m² that passed our other checks, our DFT code's and VASP's sizes differed by over a quarter at 3 of 36 sites of Pd.", "At Th1, Th2, Th3, Th4 and Pd, a coarser mesh of k-points may change the gradient by up to a quarter, or by 0.04 × 10²¹ V/m² where it is small.", "We haven't compared a gradient at Th1, Th2, Th3, Th4, Pt1, Pt2 and Pt3 with measurement, so the known error doesn't cover it.", "Where the asymmetry is near 1, Vzz's sign and axis say little."]}, "run_times": {"this_property": ["Our DFT code, r²SCAN single point with electric field gradients (8 atoms, 1,950 k-points): 3.0 min on 16 vCPUs (Intel Xeon).", "Our DFT code, r²SCAN single point with electric field gradients on a coarser k-mesh as a check (8 atoms, 880 k-points): 69 s on 4 vCPUs (Intel Xeon).", "Our DFT code, r²SCAN single point (8 atoms, 432 k-points): 37 s on 4 vCPUs (AMD EPYC).", "Together these used 56 vCPU-minutes."]}}